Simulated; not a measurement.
{"formula": "Fr2NaLaBr6", "space_group": "Fm-3m", "property": "band gap", "method": {"name": "HSE06, without phonons or spin–orbit coupling, but for the values that name the coupling", "program": "dft"}, "notes": ["The change that spin–orbit coupling makes to the gap is from HSE06 made self-consistent with it.", "The remaining notes are on the crystal's structure and ground state.", "Nearly all the compounds of Fr from which the hull is built are copies of like elements' compounds, so a missing competing phase is likelier than usual."], "structure": {"cell": {"a": 11.5}, "sites": [["Fr", "8c", 0.25, 0.25, 0.25], ["Na", "4a", 0, 0, 0], ["La", "4b", 0.5, 0.5, 0.5], ["Br", "24e", 0.2474, 0, 0]], "relaxed_in": "r²SCAN+rVV10", "starting_structure": "a guess, made by putting other elements into another crystal's structure, with its cell estimated from like compounds, by learned potentials and a fit to DFT's volumes"}, "values": {"band_gap_eV": 5.46, "gap_type": "direct", "valence_top_at": "Γ", "conduction_bottom_at": "Γ", "least_direct_gap_eV": 5.46, "band_gap_with_spin_orbit_eV": 5.35, "least_direct_gap_with_spin_orbit_eV": 5.35}, "ground_state": {"method": "r²SCAN+rVV10", "program": "dft", "energy_above_hull_meV_per_atom": 4, "band_gap_eV": 4.58, "band_gap_with_spin_orbit_eV": 4.43, "magnetic_order": "none"}, "notes_on_the_results": {"on_the_method": {"known_error": "In our tests on ten ionic halides to which it gave 4 to 6 eV, HSE06 was 1.1 to 2.6 eV narrower than the measured band gap."}}, "run_times": {"this_property": ["HSE06 single point with band energies (10 atoms, 16 k-points, bands at 2 k-points): 14 s on 16 vCPUs (Intel Xeon).", "HSE06 single point (10 atoms, 2×2×2 k-mesh): 7 s on 16 vCPUs (Intel Xeon).", "HSE06+SOC single point (10 atoms, 2×2×2 k-mesh): 95 s on 32 vCPUs (Intel Xeon).", "Together these used 56 vCPU-minutes."]}}